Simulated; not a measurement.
{"material": "amorphous SiO₂/largely crystalline HfO₂ with an oxide layer of 75% Pa and 25% In", "family": "dipole layers between amorphous silica and largely crystalline hafnia", "design": {"dopant": "In", "codopant": "Pa", "share": 75}, "added_cations_1e14_per_cm2": {"In": 1.81, "Pa": 5.44}, "method": "Learned potentials made this structure. NEP89 quenched the two films, and PET-MAD relaxed them, and then, with every mass set to 25 u, melted the middle of the stack at 5000 K, held it at 3200 K for 4.5 ps, cooled it to 1400 K in 9 ps and then to 100 K, and relaxed it. r²SCAN at 500 eV (PAW, Γ point, dipole correction) then relaxed it for up to 12 steps, towards 0.12 eV/Å. Atoms tagged 0 stayed where the potentials put them, and those tagged 2 moved as one body. The undoped stacks' and crystalline oxides' values were calculated beforehand in the DFT code, with the same PAW files. A threshold shift is the vacuum step of a blank, which is the same stack with a layer of HfO₂, less this stack's.", "check_against_measurements": "This method missed its check: for six elements, differences between mean shifts were 0.32 V off, where 0.25 was allowed and predicting no change gives 0.44. That supports a large change's direction, and not its size. The other quantities are unchecked. No measured shift was compared for In. No measured shift was compared for Pa.", "limits": "There is no silicon channel, gate metal or fixed charge, and the layer was put at the interface by hand. The potentials have no explicit long-range electrostatics. PET-MAD's energies favour large dipoles more than r²SCAN's do, so it probably exaggerates differences between layers. The slab's free faces can set its gap. The melt's height is fixed by an assumed volume for each oxide, which the added thickness mostly repeats.", "note": "This is one small glass. Its step scatters from glass to glass by 0.6 to 1.2 V, depending on the layer, so only the mean of many is a prediction. A state's shares are as the DFT code divides it among the atoms, and another division would give other shares.", "zero_of_the_shifts": "The blank only adds HfO₂ to HfO₂, which should shift nothing, yet its vacuum step lies 0.26 ± 0.05 V from that of the stack with no layer, for an unknown cause. So the zero of these shifts is unsure by about that much, and those from the blank were mostly more negative than the measured ones. This layer's mean shift is negative from the blank and positive from the stack with no layer, so the calculation doesn't show which way it moves a threshold.", "threshold_shift_of_all_cells_V": {"mean": -0.176, "standard_error": 0.06, "cells": 127, "mean_from_the_stack_with_no_layer": 0.085}, "r2SCAN": {"vacuum_step_hafnia_less_silica_eV": -1.76, "slab_gap_eV": 2.934, "highest_filled_state_shares": {"O": 0.96, "Si": 0.03, "Hf": 0.0, "In": 0.01, "Pa": 0.0}, "lowest_empty_state_shares": {"O": 0.11, "Si": 0.0, "Hf": 0.01, "In": 0.0, "Pa": 0.88}, "threshold_shift_V": 0.115, "largest_force_left_eV_per_angstrom": 0.416, "dopants": {"In": {"effective_coordination_number": 4.71, "oxygen_bond_angstrom": 2.13, "share_of_its_oxygens_on_Si": 0.78, "share_of_its_oxygens_on_Hf": 0.56}, "Pa": {"effective_coordination_number": 5.65, "oxygen_bond_angstrom": 2.185, "share_of_its_oxygens_on_Si": 0.35, "share_of_its_oxygens_on_Hf": 0.68}}, "Si_O_Si_bridges": 38, "oxygens_on_one_Si": 21, "O_O_bonds": 0}, "structure_from_the_learned_potentials": {"cell_angstrom": [10.5, 10.5, 29.0], "elements": "O O O O O O Si Si Si O O O Si O Si Si Si Si O O O O O Si O O O Si O O Si O O O Si O O O Si O O Si O O O O O Si Si O Si O O O O O Si O O Si O Si O Si Si Si O O Si O O O O Hf Hf O Hf Hf O O Hf O O O Hf O O O O O O O Hf O Hf O O O O O Hf Hf O O O Hf Hf Hf O Hf O Hf O O O Hf O Hf O O O O O Hf O O O O O Hf O O Hf O Hf O O O Hf O O Hf Hf O O O In O O O O O O Pa O O O O In O Pa O O Pa Pa O Pa Pa O O", "tags": "11001100000011010001100001110101101101101100000100001011100001010101011112222112122221212122212121222122211211112112121221211112221211111111221211111111111111111111111111", "positions_angstrom": [[0.365, 5.859, 11.876], [4.101, 7.857, 10.396], [2.245, 6.961, 5.849], [9.739, 0.756, 5.062], [6.785, 3.93, 9.888], [6.493, 10.439, 10.281], [4.377, 3.445, 6.63], [8.325, 4.834, 6.411], [2.793, 5.748, 6.777], [3.972, 4.904, 5.998], [1.731, 2.239, 8.7], [9.006, 8.667, 5.39], [3.79, 1.23, 11.218], [8.799, 9.052, 13.968], [6.05, 4.673, 8.638], [7.316, 10.085, 11.605], [5.438, 9.182, 6.466], [8.047, 7.608, 6.187], [8.058, 1.578, 6.833], [0.27, 3.684, 10.408], [4.06, 1.334, 19.446], [2.16, 9.079, 7.599], [0.265, 2.458, 6.639], [9.608, 6.411, 8.421], [4.755, 3.789, 8.19], [4.657, 6.142, 13.142], [0.482, 9.622, 12.449], [10.345, 10.06, 11.015], [3.973, 8.956, 5.791], [4.874, 4.855, 15.528], [6.451, 1.424, 6.711], [7.597, 1.013, 12.452], [2.379, 4.584, 13.029], [10.213, 9.863, 7.269], [9.886, 4.887, 11.062], [8.769, 4.333, 12.147], [1.187, 9.284, 5.192], [5.674, 6.177, 9.098], [3.487, 4.852, 16.554], [9.506, 5.06, 7.523], [9.315, 5.89, 9.92], [1.516, 5.957, 12.997], [5.422, 9.258, 8.11], [1.712, 4.614, 7.249], [3.032, 2.526, 6.516], [6.487, 8.022, 6.06], [5.645, 2.652, 5.998], [4.144, 6.512, 9.497], [9.346, 2.083, 5.973], [3.34, 6.514, 8.09], [2.411, 8.58, 6.064], [6.914, 4.845, 7.257], [3.818, 0.07, 12.35], [8.411, 7.38, 7.796], [0.586, 9.343, 9.774], [2.333, 7.314, 12.756], [1.104, 2.307, 10.213], [0.404, 7.352, 8.193], [8.251, 6.157, 5.474], [1.647, 2.975, 7.271], [6.047, 0.08, 5.907], [10.378, 9.552, 13.978], [5.942, 1.275, 8.244], [5.708, 5.417, 14.188], [10.173, 9.781, 5.648], [5.415, 0.039, 9.107], [8.738, 3.546, 5.489], [4.004, 0.475, 9.794], [0.667, 8.96, 8.213], [3.657, 5.285, 10.475], [0.068, 1.145, 10.679], [0.021, 1.681, 17.254], [4.13, 4.322, 17.959], [2.096, 4.592, 22.406], [9.093, 4.586, 22.412], [0.344, 0.45, 22.114], [0.349, 7.175, 23.507], [0.919, 7.056, 16.108], [7.556, 4.061, 15.208], [7.347, 5.701, 22.127], [7.406, 8.32, 19.739], [7.347, 0.452, 22.121], [5.598, 6.032, 23.938], [0.328, 3.172, 21.923], [3.845, 1.922, 23.507], [6.569, 1.984, 18.663], [2.094, 0.782, 23.924], [7.598, 4.36, 18.047], [5.592, 3.22, 23.891], [2.154, 9.606, 20.254], [2.104, 8.475, 23.87], [3.863, 8.424, 21.918], [0.34, 1.924, 23.506], [7.289, 9.838, 18.336], [3.854, 7.177, 23.506], [5.91, 4.167, 13.106], [9.1, 8.472, 23.884], [0.455, 9.928, 18.436], [2.1, 6.035, 23.93], [2.087, 3.222, 23.873], [5.599, 9.837, 22.402], [9.175, 0.426, 18.165], [9.096, 0.777, 23.932], [3.848, 0.452, 22.112], [5.604, 8.474, 23.881], [7.444, 3.326, 19.825], [5.484, 0.239, 18.575], [5.598, 4.586, 22.414], [2.003, 7.086, 19.881], [3.718, 3.312, 19.721], [2.092, 4.341, 20.332], [4.031, 4.283, 12.072], [5.59, 0.777, 23.929], [2.763, 6.318, 16.562], [9.102, 7.115, 19.924], [7.343, 1.923, 23.514], [9.046, 9.481, 16.536], [9.095, 9.836, 22.404], [8.786, 9.628, 11.069], [9.102, 6.03, 23.935], [3.853, 3.173, 21.925], [2.458, 0.562, 16.471], [3.851, 5.699, 22.122], [2.293, 0.328, 18.513], [8.062, 1.452, 16.46], [2.987, 1.826, 14.173], [10.334, 3.273, 14.539], [9.086, 3.22, 23.889], [7.341, 3.17, 21.928], [2.097, 9.841, 22.398], [9.091, 9.645, 20.186], [0.345, 5.698, 22.121], [0.313, 8.36, 19.76], [5.574, 4.082, 20.306], [0.304, 3.33, 19.632], [9.138, 2.011, 19.531], [7.542, 7.231, 17.864], [9.081, 4.531, 20.255], [9.132, 5.829, 18.335], [2.44, 3.747, 16.079], [0.343, 8.423, 21.921], [7.351, 7.177, 23.513], [7.91, 0.544, 14.666], [7.353, 8.421, 21.923], [3.911, 9.423, 18.163], [9.361, 6.32, 16.06], [7.059, 2.998, 11.708], [6.372, 9.066, 12.438], [4.87, 2.416, 11.56], [6.854, 6.483, 14.572], [5.022, 1.296, 16.806], [6.525, 9.744, 15.34], [10.105, 0.595, 14.454], [6.526, 2.987, 16.552], [6.218, 1.755, 14.584], [0.65, 5.97, 14.377], [2.436, 2.185, 11.174], [0.811, 8.689, 14.982], [9.218, 4.933, 14.36], [0.191, 7.31, 17.95], [7.799, 8.034, 15.879], [1.846, 2.16, 19.131], [5.7, 7.055, 19.814], [3.843, 7.789, 19.738], [4.328, 0.518, 14.867], [0.104, 4.512, 18.098], [4.229, 8.314, 12.503], [1.137, 2.107, 15.536], [4.059, 8.918, 14.47], [5.631, 9.579, 20.293]]}, "structure_after_r2SCAN": {"cell_angstrom": [10.5, 10.5, 29.0], "elements": "O O O O O O Si Si Si O O O Si O Si Si Si Si O O O O O Si O O O Si O O Si O O O Si O O O Si O O Si O O O O O Si Si O Si O O O O O Si O O Si O Si O Si Si Si O O Si O O O O Hf Hf O Hf Hf O O Hf O O O Hf O O O O O O O Hf O Hf O O O O O Hf Hf O O O Hf Hf Hf O Hf O Hf O O O Hf O Hf O O O O O Hf O O O O O Hf O O Hf O Hf O O O Hf O O Hf Hf O O O In O O O O O O Pa O O O O In O Pa O O Pa Pa O Pa Pa O O", "tags": "11001100000011010001100001110101101101101100000100001011100001010101011112222112122221212122212121222122211211112112121221211112221211111111221211111111111111111111111111", "positions_angstrom": [[0.364, 6.109, 11.777], [4.067, 7.799, 10.477], [2.245, 6.961, 5.849], [9.739, 0.756, 5.062], [6.936, 3.899, 9.748], [6.503, 10.505, 10.264], [4.377, 3.445, 6.63], [8.325, 4.834, 6.411], [2.793, 5.748, 6.777], [3.972, 4.904, 5.998], [1.731, 2.239, 8.7], [9.006, 8.667, 5.39], [3.833, 1.342, 11.118], [8.906, 9.362, 13.797], [6.05, 4.673, 8.638], [7.364, 10.208, 11.581], [5.438, 9.182, 6.466], [8.047, 7.608, 6.187], [8.058, 1.578, 6.833], [0.354, 3.813, 10.431], [3.965, 2.025, 19.008], [2.16, 9.079, 7.599], [0.265, 2.458, 6.639], [9.608, 6.411, 8.421], [4.755, 3.789, 8.19], [4.544, 6.264, 13.037], [0.598, 9.768, 12.332], [10.37, 10.174, 10.936], [3.973, 8.956, 5.791], [4.81, 5.116, 15.28], [6.451, 1.424, 6.711], [7.638, 1.158, 12.39], [2.198, 4.756, 13.033], [10.213, 9.863, 7.269], [9.937, 5.015, 11.04], [8.824, 4.489, 12.124], [1.187, 9.284, 5.192], [5.624, 6.128, 9.186], [3.472, 5.272, 16.298], [9.506, 5.06, 7.523], [9.274, 5.941, 9.907], [1.484, 6.196, 12.932], [5.422, 9.258, 8.11], [1.712, 4.614, 7.249], [3.032, 2.526, 6.516], [6.487, 8.022, 6.06], [5.645, 2.652, 5.998], [4.076, 6.444, 9.557], [9.346, 2.083, 5.973], [3.34, 6.514, 8.09], [2.411, 8.58, 6.064], [6.914, 4.845, 7.257], [3.902, 0.265, 12.338], [8.411, 7.38, 7.796], [0.62, 9.413, 9.745], [2.339, 7.539, 12.811], [1.114, 2.403, 10.195], [0.404, 7.352, 8.193], [8.251, 6.157, 5.474], [1.647, 2.975, 7.271], [6.047, 0.08, 5.907], [10.487, 9.823, 13.839], [5.942, 1.275, 8.244], [5.821, 5.7, 14.005], [10.173, 9.781, 5.648], [5.421, 0.042, 9.095], [8.738, 3.546, 5.489], [3.993, 0.472, 9.761], [0.667, 8.96, 8.213], [3.556, 5.214, 10.518], [0.047, 1.265, 10.628], [0.447, 2.052, 16.871], [4.169, 4.763, 17.668], [2.071, 5.358, 22.088], [9.068, 5.352, 22.094], [0.319, 1.216, 21.796], [0.324, 7.941, 23.189], [0.873, 7.346, 15.99], [7.227, 4.952, 14.798], [7.322, 6.467, 21.809], [7.356, 9.051, 19.441], [7.322, 1.218, 21.803], [5.573, 6.798, 23.62], [0.303, 3.938, 21.605], [3.82, 2.688, 23.189], [6.489, 2.677, 18.395], [2.069, 1.548, 23.606], [7.537, 5.001, 17.718], [5.568, 3.986, 23.573], [2.138, 10.352, 19.893], [2.079, 9.241, 23.552], [3.838, 9.19, 21.6], [0.315, 2.69, 23.188], [7.284, 10.596, 18.08], [3.829, 7.944, 23.188], [5.917, 4.494, 12.782], [9.075, 9.239, 23.566], [0.439, 10.461, 18.082], [2.075, 6.802, 23.612], [2.063, 3.988, 23.555], [5.574, 10.603, 22.084], [9.21, 1.061, 17.88], [9.071, 1.543, 23.614], [3.824, 1.218, 21.794], [5.579, 9.24, 23.564], [7.412, 4.006, 19.519], [5.421, 0.923, 18.251], [5.574, 5.352, 22.096], [1.965, 7.799, 19.542], [3.688, 3.955, 19.468], [2.084, 5.08, 19.994], [3.93, 4.252, 12.19], [5.566, 1.543, 23.612], [2.785, 6.745, 16.324], [9.02, 7.838, 19.679], [7.318, 2.69, 23.196], [8.908, 10.245, 16.156], [9.07, 10.602, 22.087], [8.821, 9.741, 11.022], [9.077, 6.796, 23.618], [3.828, 3.939, 21.607], [2.651, 1.157, 15.878], [3.826, 6.465, 21.804], [2.138, 1.075, 18.015], [8.219, 2.233, 16.326], [3.562, 2.633, 13.788], [10.002, 3.49, 14.547], [9.062, 3.986, 23.572], [7.316, 3.936, 21.611], [2.072, 10.607, 22.08], [9.093, 10.396, 19.865], [0.32, 6.464, 21.803], [0.286, 9.0, 19.473], [5.557, 4.784, 20.002], [0.315, 4.107, 19.333], [9.171, 2.755, 19.086], [7.524, 7.969, 17.575], [9.034, 5.253, 19.923], [9.017, 6.514, 18.086], [2.317, 4.216, 15.916], [0.318, 9.189, 21.603], [7.326, 7.943, 23.195], [8.179, 1.112, 14.597], [7.328, 9.188, 21.606], [3.848, 10.13, 17.813], [9.178, 6.852, 15.788], [7.062, 3.15, 11.619], [6.414, 9.172, 12.378], [4.924, 2.522, 11.381], [6.461, 7.2, 14.356], [5.106, 1.869, 16.435], [6.601, 10.376, 14.985], [10.328, 0.922, 14.17], [6.513, 3.555, 16.311], [6.504, 2.379, 14.415], [0.564, 6.232, 14.292], [2.442, 2.248, 11.161], [0.843, 8.991, 14.921], [9.173, 5.298, 14.177], [0.047, 7.931, 17.68], [7.706, 8.564, 15.53], [1.742, 2.792, 18.975], [5.643, 7.836, 19.475], [3.784, 8.64, 19.45], [4.546, 0.944, 14.516], [0.078, 5.27, 17.755], [4.306, 8.401, 12.53], [1.276, 2.607, 15.007], [4.192, 9.338, 14.399], [5.562, 10.329, 19.984]]}, "run_times": ["melt and quench of 2 cells with the learned potential PET-MAD, 64 runs (170 atoms): 4,447 to 6,312 s each on 4 vCPUs (AMD EPYC).", "r²SCAN relaxation, 128 runs (170 atoms): 335 to 3,341 s each on 16 vCPUs (AMD EPYC, Intel Xeon).", "HSE06 single point, 4 runs (170 atoms): 583 to 734 s each on 16 vCPUs (AMD EPYC)."]}